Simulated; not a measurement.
{"formula": "Mn3PtN", "space_group": "Pm-3m", "property": "surface energy and work function", "of": {"face": "(1 0 0)", "terminations": ["MnPt, with Mn2N at 1.91 Å beneath it as cut", "Mn2N, with MnPt at 1.91 Å beneath it as cut"]}, "method": {"name": "r²SCAN on a slab", "program": "dft", "known_error": "In our r²SCAN tests on four faces of Fe and Ni, work functions were 0.25 to 1.0 eV too low, and Fe's mean surface energy matched measurement; other magnets' are untested."}, "notes": ["The slab was started in the crystal's magnetic order, and no other was tried at the face.", "The surface stress is rough: in our test on one face of a metal, it went from 0.8 to 1.9 N/m with the mesh and the thickness.", "The moments are sizes, for each element's outermost atoms, however deep those lie. Each is within a sphere whose radius is about 0.4 of its atom's shortest bond, so a change in that bond at the face changes the value by that alone.", "The cut breaks 24.6 Mn–Mn (2.85 Å), 24.6 Mn–Pt (2.85 Å) and 6.2 Mn–N (1.97 Å) bonds per nm², for the two new faces together.", "The slab's two sides differ, so its energy and stress are their means, and any pair of numbers is in the order of the terminations.", "The slab is bare and stoichiometric. A learned potential (PET-OMat) chose its cut and starting positions, from which r²SCAN relaxed it, with its middle held. A reconstruction may have been missed, and no other thickness was tried.", "The values leave out spin–orbit coupling.", "The remaining notes are on the crystal's structure and ground state.", "r²SCAN can give a metal moments that are too large, or that the real one lacks, and can choose the wrong order.", "r²SCAN's large moments on Mn made several metals' volumes over 5% too large in our tests."], "caution": "The crystal's structure or ground state is in some doubt; see the notes after the results.", "structure": {"cell": {"a": 3.99}, "sites": [["Mn", "3c", 0, 0.5, 0.5], ["Pt", "1a", 0, 0, 0], ["N", "1b", 0.5, 0.5, 0.5]], "relaxed_in": "r²SCAN", "starting_structure": "a measured one from the Crystallography Open Database", "slab": {"atoms": 20, "thickness_A": 15.6, "surface_cell": {"a": 4.03, "b": 4.03, "gamma": 90.0}}}, "values": {"mean_surface_energy_J_per_m2": 1.56, "work_function_eV": [4.66, 3.52], "mean_tensile_surface_stress_averaged_over_directions_N_per_m": 2.1, "outer_atoms_move_out_from_slab_middle_A": [{"Pt": -0.11, "Mn": 0.22}, {"Mn": -0.08, "N": 0.03}], "moment_within_spheres_of_topmost_atoms_μB": [{"Mn": 4.0}, {"Mn": 3.51}], "their_moment_within_spheres_in_the_crystal_μB": [{"Mn": 3.15}, {"Mn": 3.39}]}, "ground_state": {"method": "r²SCAN", "program": "dft", "energy_above_hull_meV_per_atom": 0, "magnetic_order": "antiferromagnetic"}, "notes_on_the_results": {"notes": ["Another cut of this face gives 1.71 J/m², as the mean of its two sides.", "The remaining notes are on the crystal's structure and ground state.", "In its magnetic order, a distortion strains the crystal by up to 2.1% and shifts atoms by up to 0.03 Å, which is averaged out in the structure that is given."]}, "run_times": {"this_property": ["The learned potential PET-OMat, first guess at the structure, which DFT may not use (10 atoms): 13 s on 4 vCPUs (AMD EPYC).", "The learned potential PET-OMat, screening and relaxations of candidate slabs, 3 runs (at most 96 atoms): from 28 s (1 face) to 2.1 min (7 faces) on 16 vCPUs, summing to 3.4 min.", "r²SCAN relaxation in a fixed cell, 6 runs (spin-polarised, cell with vacuum): from 27 s (20 atoms, 81 k-points, 4 steps) to 4.2 min (50 atoms, 28 k-points, 6 steps) on 16 vCPUs (AMD EPYC), summing to 14 min.", "r²SCAN single point, 9 runs (spin-polarised): from 18 s (10 atoms, 1,764 k-points) to 4.8 min (50 atoms, 60 k-points, cell with vacuum) on 16 vCPUs (AMD EPYC), summing to 16 min.", "Together these used 8.8 vCPU-hours.", "These runs were for 6 cuts of its faces together."]}}